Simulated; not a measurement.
{"formula": "Na4CePu3S8", "space_group": "R-3m", "property": "orbital make-up of the electronic states", "method": {"name": "r²SCAN, with Löwdin's projections of the states", "program": "our DFT code", "known_error": "In our tests on 61 crystals, our DFT code and VASP agreed within 0.05 eV on a centre and 1 point on a share nine times in ten, but another choice of orbitals often changes a share by 10 to 60% of itself, and typically moves a centre by 0.1 eV, or by 0.3 for an early metal's d and 0.7 for a metal's p."}, "notes": ["Our DFT code projects the states on free atoms' orbitals, made orthogonal by Löwdin's method, and our own script averages over energy, so counts and shares are approximate.", "A shell's centre is the mean energy of the middle 80% of its filled states, over all its element's atoms, and its marks are the means around their 10% and 90% points. Its count includes its share of the bonds, so a formally empty shell has one too.", "In reality the 5f states of Pu are much changed by spin–orbit coupling and by correlation, which are left out, so their figures are only a rough guide.", "The shares of the highest filled and the lowest empty state are means over any states that are degenerate with them. Those within 0.3 eV can differ, since a flatter band nearby can outweigh that state.", "The rest of the states lies in shells that aren't named, such as most elements' outer s, or in no orbital, as between the atoms. Most metals' empty p shells aren't projected on, so their neighbours' counts and shares take in part of that weight.", "The d shells of Ce and Pu are wide enough to take in part of the neighbours' states, so their weight in the filled states can be too high.", "These states are calculated without spin–orbit coupling, which would split Ce 4f.", "The remaining notes are on the crystal's structure and ground state.", "r²SCAN leaves the 4f electron of trivalent Ce at the Fermi level, which can make an insulator a metal. A partly filled 4f shell has several states in r²SCAN, and a calculation can end in one that is up to 0.1 eV per atom above the lowest.", "A partly filled 5f shell has several states in r²SCAN, and a calculation can end in one that is up to 0.1 eV per atom above the lowest, with another gap and another ranking of the magnetic orders.", "r²SCAN puts the filled 5f levels of plutonium too high and the empty ones too low, so the real gap may be much wider than r²SCAN's.", "r²SCAN can choose the wrong magnetic order, or give one to a crystal that really has none."], "caution": "The crystal's structure or ground state is in some doubt; see the notes after the results.", "values": {"filled_shells": {"Ce 5d": {"electrons_per_atom": 1.8, "centre_eV": null, "lower_mark_eV": null, "upper_mark_eV": -2.6}, "Ce 4f": {"electrons_per_atom": 1.2, "centre_eV": -0.33, "lower_mark_eV": -2.7, "upper_mark_eV": 0.0}, "Pu 6d": {"electrons_per_atom": 2.0, "centre_eV": null, "lower_mark_eV": null, "upper_mark_eV": -2.8}, "Pu 5f": {"electrons_per_atom": 5.3, "centre_eV": -1.09, "lower_mark_eV": -2.6, "upper_mark_eV": -0.6}, "S 3p": {"electrons_per_atom": 4.7, "centre_eV": -3.26, "lower_mark_eV": -4.3, "upper_mark_eV": -2.4}}, "shares_within_0.3_eV_of_the_valence_band_top_percent": {"Ce 4f": 95, "Pu 5f": 4, "Pu 6d": 1}, "shares_within_0.3_eV_of_the_conduction_band_bottom_percent": {"Pu 5f": 86, "S 3p": 5, "Pu 6d": 4, "Ce 4f": 3, "Ce 5d": 1, "the rest": 2}, "shares_of_the_highest_filled_state_percent": {"Ce 4f": 97, "Pu 5f": 2}, "shares_of_the_lowest_empty_state_percent": {"Pu 5f": 92, "Pu 6d": 4, "Ce 5d": 2, "S 3p": 1, "the rest": 1}, "other_spins_edge_below_the_valence_band_top_eV": 2.18, "other_spins_edge_above_the_conduction_band_bottom_eV": 0.96, "top_and_bottom_have_opposite_spins": false}, "structure": {"cell": {"a": 8.219, "c": 19.771}, "sites": [["Na", "3a", 0, 0, 0], ["Na", "9e", 0.5, 0, 0], ["Ce", "3b", 0, 0, 0.5], ["Pu", "9d", 0.5, 0, 0.5], ["S", "6c", 0, 0, 0.2429], ["S", "18h", 0.1652, 0.8348, 0.089]], "relaxed_in": "r²SCAN", "starting_structure": "a calculated one from the Alexandria database"}, "ground_state": {"method": "r²SCAN", "program": "our DFT code", "energy_above_hull_meV_per_atom": 0, "magnetic_order": "ferromagnetic", "kind_of_order_is_decided_in_this_method": false}, "notes_on_the_results": {"notes": ["Part of Ce 5d lies far down, among the s bands, which pull its lower mark down to −12.6 eV, and can pull its centre too, which comes out at −4.50 eV, so neither is given as a value.", "Part of Pu 6d lies far down, among the s bands, which pull its lower mark down to −13.0 eV, and can pull its centre too, which comes out at −5.30 eV, so neither is given as a value.", "Energies are from the valence-band top, and states are counted down to −12 eV, or −17 for Ce 5d, Pu 6d and S 3p. A shell may have gaps between its marks, so its centre is a mean and needn't be a level. Weight in a distant band can pull a mark far out, and the centre too.", "The remaining notes are on the crystal's structure and ground state.", "The ground state's moments on plutonium are the spins alone, without the orbital moments that spin–orbit coupling brings. The real moments on plutonium, and their order, may be quite different, or they may vanish.", "The magnetic order is undecided, since the lowest states are too close to rank with confidence."]}, "run_times": {"this_property": ["Our DFT code, r²SCAN single point with density of states (16 atoms, 5×5×5 k-mesh, 9×9×9 k-mesh for the density of states, spin-polarised): 52 s on 16 vCPUs (AMD EPYC)."]}}